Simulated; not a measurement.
{"formula": "ZrSiO4", "space_group": "I4_1/amd", "property": "the electronic and static permittivities, Born charges and optical vibrations at Γ", "method": {"name": "a repeat of the dielectric response, starting from the crystal as relaxed in r²SCAN", "program": "VASP 6.6.1", "run_in": "r²SCAN", "the_first_calculation_was_run_in": "r²SCAN", "as_run": ["VASP calculated the response to a field from finite fields, and the vibrations at Γ from displacements in r²SCAN, for the crystal as our DFT code relaxed it."], "by_quantity": ["birefringence: r²SCAN, of the electrons alone, at long wavelengths; in size", "refractive index: r²SCAN, of the electrons alone, at long wavelengths"], "the_first_calculation_in_general": "Perturbation theory gives the electronic permittivity and, except in most magnets, the Born charges. Where it can't take the ground state's functional, another stands in. Harmonic vibrations give the ions' part. Against measurements, r²SCAN's electronic permittivity was typically 5% off (HSE06's 2%), at worst 31% high or 66% low, and the top frequency 3%. Across 120 crystals, r²SCAN's static permittivity was typically 4% off below 20, and 21% above. Our DFT code gives the electrons' response and force constants. A repeat uses VASP. Our own scripts take slopes where runs give only forces or Berry phases, impose symmetry and sum rules, find the modes, and apply Gonze and Lee's formulas.", "caveats": ["VASP's response to a field is on a fixed k-mesh, and unlike our DFT code's has no test of its own error."]}, "notes": ["VASP calculated the response to a field from finite fields, and the vibrations at Γ from displacements in r²SCAN, for the crystal as our DFT code relaxed it.", "VASP's response to a field is on a fixed k-mesh, and unlike our DFT code's has no test of its own error. We set its finite fields up to 2.5 times as strong as those from which VASP warns of tunnelling."], "values": {"electronic_permittivity": 3.86, "static_permittivity": 12.3, "refractive_index": 1.965, "birefringence": 0.051, "lowest_optical_vibration_at_Γ_in_cm⁻¹": 137, "highest_vibration_at_Γ_without_the_longitudinal_shift_in_cm⁻¹": 1012, "highest_vibration_at_Γ_with_the_longitudinal_shift_in_cm⁻¹": 1099}, "structure": {"origin_choice": 2, "cell": {"a": 6.624, "c": 5.988}, "sites": [["Zr", "4a", 0, 0.75, 0.125], ["Si", "4b", 0, 0.25, 0.375], ["O", "16h", 0, 0.066, 0.1959]], "relaxed_in": "r²SCAN", "starting_structure": "a measured one from the Crystallography Open Database"}, "notes_on_the_results": {"notes": ["Electronic permittivity ε∞, with the ions held: 3.80 in the plane of a and b and 4.00 along c, with a mean of 3.86. Well below the gap and above the vibrations, the mean gives a refractive index of 1.965, and the birefringence is 0.051, with the higher index for a field along c.", "Born charges in e, as means over directions: Zr +5.16, Si +3.60 (principal values +3.22, +3.22 and +4.38), O −2.19 (principal values −3.21, −2.19 and −1.16).", "Static permittivity, with the ions free and the cell held: 12.6 in the plane of a and b and 11.8 along c, with a mean of 12.3. Of the 8.44 that the ions add to the mean, 4.44 comes from the vibration at 272 cm⁻¹ (kinetic energy 47% Zr and 46% O), 2.18 from that at 328 cm⁻¹ (55% O and 43% Zr) and 0.85 from that at 868 cm⁻¹ (62% O and 38% Si). The polar vibrations' mean frequency, weighted by what each adds and taken over inverse squares, is 313 cm⁻¹.", "Optical vibrations at Γ, without the longitudinal shift, run from 137 to 1012 cm⁻¹, and number 33. The lowest one's kinetic energy is 100% O, and the highest one's 65% O and 35% Si. With the field that a long polar wave brings, the highest frequency in any direction is 1099 cm⁻¹, and that vibration's kinetic energy is 53% O and 46% Si."]}, "run_times": {"this_calculation": ["VASP, r²SCAN finite-field permittivity and Born charges with their ground state (12 atoms, 4×4×4 k-mesh): 23 min on 16 vCPUs (AMD EPYC).", "VASP, r²SCAN forces in one displaced cell for Γ phonons, 8 runs (12 atoms, 4×4×4 k-mesh): 51 s to 1.8 min each on 16 vCPUs, summing to 11 min.", "Together these used 8.9 vCPU-hours."]}}